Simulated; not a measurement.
{"formula": "GdV2O4", "space_group": "C2", "property": "relaxed structure and formation energy", "method": {"name": "r²SCAN+U (U = 1 eV on V)", "program": "dft", "known_error": "On oxides and halides with a U in our tests, it missed measured formation enthalpies by 0.03 eV per atom and volumes by 1% on average. Its competing phases and elements may have used any of our builds. Put on one zero, their energies agreed within 0.13 meV per atom in nine of ten, but about one magnetic run in fifty ended in another state."}, "notes": ["A learned potential took the relaxation's first steps, and DFT finished it. No distortion of lower symmetry was looked for, except any that an order of spins or orbitals brings, so the crystal may be unstable against one.", "The hull is built from a list of measured and predicted phases of these elements, in the same method. Most of those were relaxed by a learned potential and then loosely by DFT, which in a few left the potential's cell as it was.", "The energies of the metals with a U, and of O₂, F₂ and Cl₂, each have a shift that is fitted to measured formation enthalpies.", "A label such as Gd1 counts that element's sites, in the structure's order.", "The formation energy is relative to ferromagnetic hcp Gd, V's fitted energy and O₂'s fitted energy.", "Our list of phases has no other structure of this formula, so none was compared.", "Its gap is called direct or indirect in the zone of the magnetic cell, which is twice as large as the crystal's primitive cell and folds its bands.", "In our tests on oxides, the gap in r²SCAN with a U missed measured ones by 0.5 eV on average, and was about as often too wide as too narrow.", "r²SCAN+U can choose the wrong magnetic order, or give one to a crystal that really has none.", "With a U, an order of the d orbitals can distort a crystal far more than it really does."], "caution": "Some of these results are doubtful; see the notes after them.", "structure": {"cell": {"a": 9.51, "b": 6.943, "c": 6.81, "beta": 134.21}, "sites": [["Gd", "2a", 0, 0, 0], ["Gd", "2b", 0, 0.2473, 0.5], ["V", "4c", 0.0063, 0.6254, 0.7544], ["V", "4c", 0.2478, 0.8696, 0.7538], ["O", "4c", 0.0019, 0.3365, 0.1851], ["O", "4c", 0.0021, 0.9128, 0.3186], ["O", "4c", 0.1827, 0.5818, 0.681], ["O", "4c", 0.1831, 0.6585, 0.1854]], "relaxed_in": "r²SCAN+U (U = 1 eV on V)", "before_relaxation": {"source": "a calculated one from the Open Quantum Materials Database", "space_group": "I4_1/amd", "origin_choice": 2, "cell": {"a": 6.389, "c": 8.748}, "sites": [["Gd", "4a", 0, 0.75, 0.125], ["V", "8d", 0, 0, 0.5], ["O", "16h", 0, 0.0313, 0.2608]]}}, "values": {"formation_energy_eV_per_atom": -2.865, "energy_above_hull_meV_per_atom": 54, "band_gap_eV": 0.82, "gap_is_direct": true, "least_direct_gap_eV": 0.82, "density_g_per_cm3": 6.66, "volume_Å3_per_atom": 11.51, "magnetic_order": "antiferromagnetic", "kind_of_order_is_decided_in_this_method": true, "net_moment_μB_per_formula_unit": 0.0, "dimensions_of_bonding": 3, "is_polar": false, "nearest_neighbours_Å": {"V–O": 2.04, "Gd–O": 2.24}, "neighbours": {"Gd1 and Gd2": "8 O (4 at 2.24 to 2.25 and 4 at 2.64 to 2.68 Å)", "V1 and V2": "6 O at 2.04 to 2.16 Å [VO₆ octahedron, angles 71 to 110°]", "O1, O2, O3 and O4": "3 V at 2.04 to 2.16 Å and 2 Gd (1 at 2.24 to 2.25 and 1 at 2.64 to 2.68 Å)"}, "shortest_distances_of_other_pairs_Å": {"V–V": 2.86, "Gd–V": 3.09, "Gd–Gd": 3.81}, "lowest_mixture_of_other_formulas": [{"formula": "GdVO3", "space_group": "Pnma", "share_of_atoms": 0.714, "formation_energy_eV_per_atom": -3.236, "structure_is_from": "the Materials Project"}, {"formula": "VO", "space_group": "Pmmn", "share_of_atoms": 0.286, "formation_energy_eV_per_atom": -2.125, "structure_is_from": "the Materials Project"}], "energy_above_that_mixture_meV_per_atom": 54}, "notes_on_the_results": {"notes": ["The crystal's structure is within 0.1 Å of space group Fddd.", "The crystal's relaxation began in space group I4_1/amd with 14 atoms in the primitive cell, and didn't keep that symmetry.", "Through its 8 O, each Gd shares faces with 4 V, edges with 4 Gd, and corners with 12 V. Through its 6 O, each V shares faces with 2 Gd, edges with 6 V, and corners with 6 Gd.", "Against the structure on which the magnetic orders were first compared, the lowest one's relaxation strains the crystal by up to 3.4% and shifts atoms by up to 0.05 Å.", "Occupations of the d shells' natural orbitals, out of 1 for each spin, with U = 1 eV on V: V1, majority 0.98, 0.96, 0.53, 0.23, 0.19 and minority 0.19, 0.16, 0.08 × 2, 0.05; V2, majority 0.98, 0.96, 0.56, 0.22, 0.19 and minority 0.18, 0.16, 0.08 × 2, 0.05.", "The electrons with a U may settle in several states, and this is the lowest that a search found in this cell. The orbitals with a U have less symmetry than the starting structure, and the atoms were free to follow."]}, "run_times": {"relaxation_and_ground_state": ["The learned potential PET-OMat, first guess at the structure, which DFT may not use (14 atoms): 12 s on 4 vCPUs (Intel Xeon).", "r²SCAN+U single point, 13 runs (spin-polarised): from 9 s (14 atoms, 4×4×4 k-mesh) to 2.3 min (14 atoms, 144 k-points, light settings) on 4 vCPUs, summing to 8.0 min.", "r²SCAN+U single point, 23 runs (spin-polarised): from 10 s (14 atoms, 4×4×4 k-mesh) to 95 s (28 atoms, 96 k-points, light settings) on 16 vCPUs (AMD EPYC), summing to 13 min.", "r²SCAN+U single point (28 atoms, 140 k-points, spin-polarised): 5 s on one H100 GPU.", "r²SCAN+U search for the lowest filling of the orbitals, 4 runs (spin-polarised, light settings): from 48 s (28 atoms, 12 k-points) to 2.9 min (14 atoms, 3×3×3 k-mesh) on 4 vCPUs, summing to 6.5 min.", "r²SCAN+U relaxation, 13 runs (spin-polarised): from 25 s (14 atoms, 6×6×6 k-mesh, 12 steps) to 9.2 min (28 atoms, 140 k-points, 16 steps) on 16 vCPUs, summing to 30 min.", "r²SCAN+U relaxation (14 atoms, 576 k-points, spin-polarised, 3 steps): 5 s on one H100 GPU.", "r²SCAN+U single point with band energies, 2 runs (28 atoms, 140 k-points, spin-polarised): 81 s (bands at 17 k-points) and 4.2 min (bands at 239 k-points) on 16 vCPUs.", "Together these used 14 vCPU-hours and 10 s of an H100."]}}